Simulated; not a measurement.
{"material": "amorphous Al₇₈Si₂₂ oxide", "family": "amorphous high-κ oxides", "design": {"base": "Al", "second": "Si", "second_percent": 22, "third": null, "third_percent": 0, "fourth": null, "fourth_percent": 0, "nitrogen": 0}, "nominal_atomic_percent": {"Al": 29.89, "O": 61.69, "Si": 8.43}, "method": "One cell of this glass, which learned potentials quenched from the melt and DFT then relaxed. One cell's values scatter about the glass's. Springs kept the hot anions from pairing. So fast a quench leaves more disorder than a real glass has, and the composition may really crystallise or unmix. VASP then calculated the cells in r²SCAN+rVV10 at one k-point, without spin. A cell counts as relaxed if no force is over 0.15 eV/Å. A learned potential proposes how the ions follow a strain or a field, and directions in which it slides are pinned. That can leave one cell's modulus a fifth too high. The moduli are Voigt's averages, an upper bound. Neighbours are counted within 1.32 times the cation's usual distance to its three nearest anions, and their means are over the cations. The mean bond length averages each kind of bond's median. The formation energy is from the elements' crystals and molecules, whose runs had their own cutoff and k-meshes, with no correction. The electrons' responses are plain r²SCAN's. The spectrum is of independent electrons on a finer mesh, with the empty bands raised by HSE06's shift. Tauc's line is fitted where α is 30,000 to 200,000 per cm, and no gap is given where it ends well below the cells' lowest transitions. The index is at 633 nm, from ε∞ in a finite field, with that spectrum's dispersion.", "check_against_measurements": {"summary": "Against measurements on dense films and bulk glasses of oxides and oxynitrides, this method's mean error, and its root-mean-square error in a change, were: density 1% low and 5% (45 cases); Young's modulus 18% low and 21% (29 cases); index 1% high and 3% (34 cases); dielectric constant κ 3% low and 37% (76 cases); Tauc gap 13% low and 23% (31 cases, and 1 with no value). Over amorphous materials of all sorts, they were 1% high and 2% for 50 bond lengths, and 1% high and 13% for 53 coordination numbers. No formation energy or thermal conductivity was compared.", "properties": {"density": {"bar": "met", "least_change_taken_as_resolved": "12%"}, "Young's modulus": {"bar": "missed, with an error in a change of 21% (23% among films), against a bar of 11% and 64% for predicting no change", "least_change_taken_as_resolved": "26%"}, "refractive index": {"bar": "missed, with an error in a change of 4.1% among films, against a bar of 3.5% and 19% for predicting no change", "least_change_taken_as_resolved": "7%"}, "dielectric constant κ": {"bar": "missed, with an error in a change of 37% (45% among films), against a bar of 15% and 90% for predicting no change", "least_change_taken_as_resolved": "57%"}, "Tauc gap": {"bar": "missed, with an error in a change of 23%, against a bar of 9% and 39% for predicting no change", "least_change_taken_as_resolved": "26%"}, "mean bond length": {"bar": "missed, with an error in a change of 2.7% among films, against a bar of 2% and 22% for predicting no change", "least_change_taken_as_resolved": "4%"}, "mean coordination number": {"bar": "missed, with an error in a change of 13% (15% among films), against a bar of 10% and 69% for predicting no change", "least_change_taken_as_resolved": "17%"}}}, "atoms_in_the_cell": {"Al": 30, "O": 61, "Si": 8}, "density_g_per_cm3": 3.064, "youngs_modulus_gpa": 128.106, "mean_coordination": 4.421, "mean_bond_length_angstrom": 1.778, "formation_energy_ev_per_atom": -3.13, "bulk_modulus_gpa": 108.905, "shear_modulus_gpa": 49.122, "failures": [], "structure_from_the_learned_potential": {"cubic_cell_side_angstrom": 10.296, "positions_angstrom": {"Al": [[0.908, 4.834, 5.317], [0.189, 2.784, 0.354], [5.103, 2.023, 9.902], [8.888, 10.076, 0.592], [9.585, 6.751, 0.364], [2.914, 9.387, 4.633], [9.383, 1.567, 8.494], [9.639, 6.141, 7.783], [6.922, 3.91, 3.58], [1.135, 0.033, 2.599], [4.488, 0.969, 6.581], [7.978, 3.862, 0.398], [6.376, 6.539, 10.256], [1.574, 0.236, 7.253], [0.612, 8.014, 5.771], [4.035, 4.045, 5.069], [4.637, 1.756, 4.118], [9.654, 4.974, 2.655], [4.683, 7.524, 2.777], [7.551, 6.876, 3.972], [7.666, 1.437, 5.601], [8.348, 3.79, 6.485], [2.735, 2.847, 8.408], [1.555, 2.753, 3.579], [3.208, 2.362, 1.472], [3.387, 8.703, 8.502], [9.208, 9.095, 8.292], [1.486, 7.118, 3.13], [6.472, 10.07, 8.158], [1.776, 0.738, 10.054]], "O": [[9.568, 4.056, 1.23], [4.589, 9.684, 7.572], [5.62, 0.287, 9.728], [4.05, 5.58, 5.841], [8.4, 0.233, 4.617], [5.694, 7.338, 6.666], [0.334, 6.035, 9.274], [8.779, 2.157, 6.92], [2.322, 0.459, 1.395], [4.641, 3.052, 8.332], [4.091, 0.283, 4.925], [3.297, 2.355, 3.23], [4.67, 2.547, 5.699], [1.861, 9.254, 6.042], [9.941, 8.45, 4.448], [7.764, 3.168, 4.939], [6.885, 4.247, 7.283], [5.091, 9.056, 2.013], [2.629, 6.087, 0.127], [9.406, 8.444, 10.064], [0.122, 6.527, 2.036], [8.197, 0.212, 9.074], [10.174, 0.153, 7.606], [8.041, 5.336, 3.292], [7.599, 8.832, 7.413], [6.571, 8.276, 10.152], [4.013, 8.486, 10.07], [6.276, 1.43, 3.648], [10.098, 7.77, 7.293], [1.071, 1.111, 3.946], [3.282, 1.916, 9.944], [7.972, 6.459, 8.171], [8.011, 6.778, 5.635], [9.01, 2.98, 9.524], [2.259, 3.77, 5.069], [2.283, 4.549, 8.21], [3.923, 7.952, 4.585], [1.447, 2.884, 1.649], [10.244, 0.9, 0.238], [7.519, 0.518, 1.405], [5.243, 4.105, 3.786], [0.223, 4.1, 3.856], [2.05, 9.829, 8.812], [5.112, 1.76, 1.384], [1.217, 6.538, 4.873], [9.745, 9.771, 2.274], [5.165, 6.367, 1.345], [6.471, 3.303, 9.814], [7.973, 5.793, 0.395], [5.477, 5.595, 9.089], [7.779, 8.324, 3.102], [1.084, 2.268, 9.034], [5.795, 6.736, 4.03], [9.869, 4.844, 6.582], [7.288, 3.107, 1.988], [3.847, 4.032, 1.137], [3.095, 6.428, 2.581], [6.367, 0.933, 6.781], [2.779, 1.515, 7.156], [1.949, 8.831, 3.236], [2.545, 7.205, 8.031]], "Si": [[5.305, 9.174, 0.397], [6.583, 1.591, 2.076], [8.888, 9.367, 3.653], [2.074, 5.959, 8.926], [7.277, 7.294, 6.96], [3.69, 5.581, 1.227], [5.862, 4.157, 8.496], [4.83, 6.861, 5.395]]}}, "structure_relaxed_by_dft": {"cubic_cell_side_angstrom": 10.289, "positions_angstrom": {"Al": [[0.909, 4.831, 5.317], [0.189, 2.785, 0.347], [5.1, 2.027, 9.895], [8.889, 10.073, 0.59], [9.579, 6.752, 0.369], [2.909, 9.37, 4.638], [9.361, 1.566, 8.471], [9.633, 6.13, 7.788], [6.912, 3.923, 3.567], [1.14, 0.039, 2.595], [4.487, 0.971, 6.581], [7.976, 3.861, 0.399], [6.378, 6.534, 10.253], [1.57, 0.235, 7.25], [0.601, 8.007, 5.769], [4.032, 4.039, 5.056], [4.629, 1.736, 4.113], [9.645, 4.975, 2.652], [4.681, 7.525, 2.787], [7.544, 6.876, 3.963], [7.641, 1.443, 5.569], [8.345, 3.785, 6.468], [2.732, 2.846, 8.393], [1.55, 2.759, 3.573], [3.209, 2.352, 1.473], [3.389, 8.697, 8.497], [9.205, 9.087, 8.292], [1.486, 7.115, 3.13], [6.467, 10.07, 8.15], [1.779, 0.747, 10.049]], "O": [[9.566, 4.047, 1.231], [4.589, 9.685, 7.578], [5.623, 0.289, 9.726], [4.062, 5.557, 5.857], [8.393, 0.236, 4.6], [5.682, 7.335, 6.681], [0.336, 6.03, 9.278], [8.767, 2.149, 6.895], [2.337, 0.464, 1.396], [4.639, 3.049, 8.324], [4.089, 0.27, 4.925], [3.294, 2.35, 3.233], [4.667, 2.542, 5.686], [1.848, 9.246, 6.039], [9.922, 8.434, 4.447], [7.755, 3.175, 4.92], [6.887, 4.244, 7.275], [5.088, 9.061, 2.02], [2.633, 6.08, 0.138], [9.405, 8.441, 10.058], [0.124, 6.525, 2.036], [8.194, 0.215, 9.074], [10.166, 0.153, 7.607], [8.032, 5.339, 3.277], [7.595, 8.825, 7.421], [6.57, 8.27, 10.148], [4.007, 8.486, 10.071], [6.276, 1.43, 3.657], [10.086, 7.76, 7.293], [1.057, 1.119, 3.938], [3.283, 1.919, 9.934], [7.967, 6.452, 8.174], [7.996, 6.772, 5.628], [9.0, 2.976, 9.509], [2.258, 3.77, 5.056], [2.279, 4.546, 8.208], [3.903, 7.931, 4.594], [1.452, 2.888, 1.643], [10.247, 0.904, 0.248], [7.521, 0.513, 1.409], [5.234, 4.12, 3.772], [0.221, 4.102, 3.852], [2.055, 9.826, 8.809], [5.109, 1.751, 1.387], [1.218, 6.535, 4.874], [9.748, 9.761, 2.265], [5.168, 6.37, 1.351], [6.467, 3.305, 9.808], [7.972, 5.788, 0.397], [5.47, 5.597, 9.086], [7.776, 8.316, 3.075], [1.084, 2.266, 9.022], [5.791, 6.745, 4.036], [9.865, 4.837, 6.581], [7.28, 3.107, 1.984], [3.858, 4.02, 1.138], [3.094, 6.423, 2.588], [6.365, 0.931, 6.766], [2.776, 1.511, 7.145], [1.947, 8.829, 3.233], [2.545, 7.202, 8.034]], "Si": [[5.307, 9.173, 0.403], [6.583, 1.587, 2.079], [8.882, 9.36, 3.639], [2.072, 5.956, 8.932], [7.27, 7.287, 6.961], [3.698, 5.572, 1.24], [5.859, 4.159, 8.487], [4.825, 6.85, 5.404]]}}, "run_times": ["melt and quench on the learned potential PET-MAD-S 1.6, 6 runs (99 to 102 atoms): 2,827 to 8,168 s each on 4 vCPUs (AMD EPYC, Intel Xeon).", "r²SCAN+rVV10 relaxation in VASP, 6 runs (99 to 102 atoms): 148 to 324 s each on 16 vCPUs (AMD EPYC, Intel Xeon).", "r²SCAN response to a field in VASP, 4 runs (99 to 102 atoms): 338 to 561 s each on 16 vCPUs (Intel Xeon).", "r²SCAN+rVV10 force constants in VASP, 4 runs (99 to 102 atoms): 400 to 535 s each on 16 vCPUs (AMD EPYC, Intel Xeon).", "r²SCAN+rVV10 elastic constants in VASP, with no result: 936 s on 16 vCPUs (AMD EPYC).", "HSE06 levels in VASP, 4 runs (99 to 102 atoms): 76 to 144 s each on 16 vCPUs (AMD EPYC, Intel Xeon).", "r²SCAN optical spectrum in VASP, 4 runs (99 to 102 atoms): 220 to 470 s each on 16 vCPUs (AMD EPYC, Intel Xeon).", "r²SCAN+rVV10 elastic constants in VASP, 5 runs (99 to 102 atoms): 489 to 933 s each on 16 vCPUs (AMD EPYC, Intel Xeon)."]}